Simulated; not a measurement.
{"formula": "Bi2NiRuO6", "space_group": "P2_1/c", "property": "Bader charges", "method": {"name": "r²SCAN+U (U = 2.4 eV on Ni), with Bader's analysis of the density", "program": "our DFT code", "known_error": "In our tests on over 100 crystals, our DFT code's and VASP's mean charges of an element differed by 0.01 e in the median, and by about 0.3 e at most, in perchlorates, where our DFT code's match a calculation with all the electrons."}, "notes": ["A Bader charge is not an oxidation state: in a salt it's usually smaller, and in an alloy it also counts how the atoms share the space.", "Our own script averages the atoms' charges, and gives any maximum of the density on a bond between two like atoms of a non-metal or metalloid to those atoms.", "The values leave out spin–orbit coupling.", "The remaining notes are on the crystal's structure and ground state.", "The magnetic orders were compared without spin–orbit coupling, which is strong on Ru, and can change which is lowest.", "r²SCAN+U can choose the wrong magnetic order, or give one to a crystal that really has none."], "caution": "The crystal's structure or ground state is in some doubt; see the notes after the results.", "values": {"mean_charges_e": {"Bi": 1.97, "Ni": 1.34, "Ru": 1.78, "O": -1.18}, "mean_basin_volumes_Å3": {"Bi": 16.8, "Ni": 9.0, "Ru": 10.7, "O": 11.6}}, "structure": {"cell": {"a": 5.454, "b": 5.725, "c": 9.469, "beta": 123.71}, "sites": [["Bi", "4e", 0.2327, 0.0653, 0.7313], ["Ni", "2a", 0, 0, 0], ["Ru", "2d", 0.5, 0, 0.5], ["O", "4e", 0.1529, 0.0342, 0.2532], ["O", "4e", 0.1988, 0.6797, 0.0233], ["O", "4e", 0.3634, 0.22, 0.0538]], "relaxed_in": "r²SCAN+U (U = 2.4 eV on Ni)", "starting_structure": "a calculated one from the Alexandria database"}, "ground_state": {"method": "r²SCAN+U", "program": "our DFT code", "energy_above_hull_meV_per_atom": 37, "magnetic_order": "antiferromagnetic"}, "notes_on_the_results": {"notes": ["The remaining notes are on the crystal's structure and ground state.", "The ground state's band edges weren't searched for again with spin–orbit coupling, so its gap with that may be too wide.", "The crystal has moments on Ru, which has no U, and in our tests on such compounds the gap in r²SCAN+U was typically a third of HSE06's."]}, "run_times": {"this_property": ["Our DFT code, r²SCAN+U single point with Bader charges (40 atoms, 80 k-points, spin-polarised): 3.0 min on 16 vCPUs (Intel Xeon)."]}}